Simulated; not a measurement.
{"formula": "FeTaNbO6", "space_group": "P4_2nm", "property": "lattice thermal conductivity", "of": {"temperature_K": 300}, "method": {"name": "harmonic phonons by finite displacements in r²SCAN+U", "program": "Our DFT code for the forces and phonopy 4.13 for the interpolation, with our own scripts for the force constants and sums", "known_error": "In our tests of r²SCAN, 11 of 136 crystals with a measured structure had an imaginary mode, and in 7 crystals whose lowest mode was at 20i to 73i cm⁻¹, VASP's lay within 9 cm⁻¹ of it."}, "notes": ["Its magnetic state has less symmetry than its space group, as has any distortion that comes with it, which can split modes, and where it makes two kinds of one named point, the softer is listed.", "The values leave out spin–orbit coupling.", "The remaining notes are on the crystal's structure and ground state.", "In our tests on oxides, the gap in r²SCAN with a U missed measured ones by 0.5 eV on average, and was about as often too wide as too narrow.", "r²SCAN+U can choose the wrong magnetic order, or give one to a crystal that really has none."], "caution": "Some of these results are doubtful; see the notes after them.", "values": {"conductivity_W_per_m_K": null}, "structure": {"cell": {"a": 4.773, "c": 9.19}, "sites": [["Fe", "2a", 0, 0, 0], ["Ta", "2a", 0, 0, 0.3318], ["Nb", "2a", 0, 0, 0.6706], ["O", "4c", 0.1887, 0.1887, 0.5], ["O", "4c", 0.2065, 0.2065, 0.1801], ["O", "4c", 0.2071, 0.2071, 0.821]], "relaxed_in": "r²SCAN+U (U = 2.5 eV on Fe)", "starting_structure": "a calculated one from the Alexandria database"}, "ground_state": {"method": "r²SCAN+U", "program": "our DFT code", "energy_above_hull_meV_per_atom": 12, "magnetic_order": "antiferromagnetic"}, "notes_on_the_results": {"notes": ["No conductivity was calculated, since the Boltzmann equation needs every phonon to be real.", "There are imaginary modes at 4 of the 8 wavevectors that were calculated. The lowest calculated mode is 40i cm⁻¹ at M. It has 62% of its kinetic energy on Ta and 37% on Nb, and moves the atoms mostly perpendicular to c. So the crystal would distort at 0 K, unless zero-point motion prevents it. Heat can make such a structure stable, which harmonic phonons can't show."]}, "run_times": {"this_property": ["Our DFT code, r²SCAN+U single point, 245 runs (spin-polarised): from 30 s (36 atoms, 64 k-points) to 4.5 min (72 atoms, 32 k-points) on 16 vCPUs, summing to 7.2 h.", "Our DFT code, PBEsol+U single point, 2 runs (36 atoms, 24 k-points, spin-polarised): 28 to 29 s each on 4 vCPUs (AMD EPYC).", "Our DFT code, PBEsol+U single point (36 atoms, 90 k-points, spin-polarised): 58 s on 16 vCPUs (AMD EPYC).", "Our DFT code, PBEsol+U search for the lowest filling of the orbitals (36 atoms, 12 k-points, spin-polarised, light settings): 2.6 min on 4 vCPUs (AMD EPYC).", "Our DFT code, PBEsol+U relaxation (36 atoms, 24 k-points, spin-polarised, 6 steps): 24 s on 16 vCPUs (AMD EPYC).", "Our DFT code, PBEsol+U single point with band energies, 2 runs (36 atoms, 90 k-points, spin-polarised): 83 s (bands at 45 k-points) and 1.7 min (bands at 69 k-points) on 16 vCPUs (AMD EPYC).", "Our DFT code, PBEsol+U DFPT permittivity and Born charges with their ground state (36 atoms, 32 k-points, 160-point k-mesh for the field's response in a reduced basis, spin-polarised): 12 min on 32 vCPUs (AMD EPYC).", "phonopy, phonon spectrum and thermal properties from given force constants (18 atoms): 7 s on 4 vCPUs (AMD EPYC).", "phonopy, phonon density of states from given force constants (18 atoms): 4 s on 4 vCPUs (AMD EPYC).", "Together these used 123 vCPU-hours."]}}